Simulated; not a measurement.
{"formula": "Sr3Al2N4", "space_group": "C2/c", "property": "Bader charges", "method": {"name": "r²SCAN, with Bader's analysis of the density", "program": "our DFT code", "known_error": "In our tests on over 100 crystals, our DFT code's and VASP's mean charges of an element differed by 0.01 e in the median, and by about 0.3 e at most, in perchlorates, where our DFT code's match a calculation with all the electrons."}, "notes": ["A Bader charge is not an oxidation state: in a salt it's usually smaller, and in an alloy it also counts how the atoms share the space.", "Our own script averages the atoms' charges, and gives any maximum of the density on a bond between two like atoms of a non-metal or metalloid to those atoms.", "The remaining notes are on the crystal's structure and ground state.", "The gap in r²SCAN is typically 20 to 30% too narrow, by our tests."], "structure": {"cell": {"a": 11.154, "b": 8.613, "c": 5.718, "beta": 93.56}, "sites": [["Sr", "4e", 0, 0.1022, 0.25], ["Sr", "8f", 0.1207, 0.3614, 0.5597], ["Al", "8f", 0.2082, 0.1183, 0.9239], ["N", "8f", 0.1281, 0.3102, 0.0178], ["N", "8f", 0.1726, 0.0631, 0.6033]], "relaxed_in": "r²SCAN", "starting_structure": "a calculated one from the Alexandria database"}, "values": {"mean_charges_e": {"Sr": 1.44, "Al": 2.42, "N": -2.29}, "mean_basin_volumes_Å3": {"Sr": 17.1, "Al": 4.0, "N": 19.4}}, "ground_state": {"method": "r²SCAN", "program": "our DFT code", "energy_above_hull_meV_per_atom": 49, "magnetic_order": "none"}, "notes_on_the_results": {"notes": ["The remaining notes are on the crystal's structure and ground state.", "The crystal lies 49 meV per atom above another structure of this formula, one from the Materials Project in space group Pnna."]}, "run_times": {"this_property": ["Our DFT code, r²SCAN single point with Bader charges (18 atoms, 147 k-points): 7 s on 16 vCPUs (AMD EPYC)."]}}